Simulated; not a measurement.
{"formula": "La8Zn2Ga", "space_group": "C2/m", "property": "Bader charges", "method": {"name": "r²SCAN, with Bader's analysis of the density", "program": "our DFT code", "known_error": "In our tests on over 100 crystals, our DFT code's and VASP's mean charges of an element differed by 0.01 e in the median, and by about 0.3 e at most, in perchlorates, where our DFT code's match a calculation with all the electrons."}, "notes": ["Sites are numbered by element in the order of the structure's list, and are given only where an element's atoms differ by 0.05 e or more.", "A Bader charge is not an oxidation state: in a salt it's usually smaller, and in an alloy it also counts how the atoms share the space.", "Our own script averages the atoms' charges, and gives any maximum of the density on a bond between two like atoms of a non-metal or metalloid to those atoms.", "Electrons between the atoms, as in an electride, count as an atom's unless the density has a maximum there."], "values": {"mean_charges_e": {"La": 0.54, "Zn": -1.31, "Ga": -1.73}, "charges_of_unlike_sites_e": {"La1": 0.87, "La2": 0.27, "La3": 0.97, "La4": 0.07}, "mean_basin_volumes_Å3": {"La": 31.1, "Zn": 29.6, "Ga": 36.7}}, "structure": {"cell": {"a": 16.772, "b": 5.409, "c": 8.935, "beta": 121.73}, "sites": [["La", "4i", 0.0978, 0, 0.437], ["La", "4i", 0.181, 0, 0.9706], ["La", "4i", 0.3604, 0, 0.8029], ["La", "4i", 0.4254, 0, 0.2818], ["Zn", "4i", 0.2761, 0, 0.3923], ["Ga", "2a", 0, 0, 0]], "relaxed_in": "r²SCAN", "starting_structure": "a calculated one from the Alexandria database"}, "ground_state": {"method": "r²SCAN", "program": "our DFT code", "energy_above_hull_meV_per_atom": 45, "magnetic_order": "none"}, "run_times": {"this_property": ["Our DFT code, r²SCAN single point with Bader charges (11 atoms, 288 k-points): 30 s on 16 vCPUs (AMD EPYC)."]}}